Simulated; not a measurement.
{"formula": "Ni12Al4C", "space_group": "P4/mmm", "property": "plasma frequency and Fermi velocity", "method": {"name": "r²SCAN", "program": "The DFT code and BoltzTraP2 26.3.1", "known_error": "In our tests on 28 metals, its plasma frequencies missed the measured ones by 13% in the median and were mostly too high, most of all in the magnets Fe and FeSn, at 1.7 and 2.6 times the measured."}, "notes": ["BoltzTraP2 interpolated the bands from 1805 irreducible k-points. The sums over the Fermi surface are at 300 K, without spin–orbit coupling. The plasma frequency is Drude's, unscreened. All electrons are taken to have one mean free path λ, which isn't calculated. Correlations that make electrons heavier are left out.", "These are the figures of the magnetic order that is given, and can change much with that order."], "caution": "The crystal's structure or ground state is in some doubt; see the notes after the results.", "structure": {"cell": {"a": 3.633, "c": 13.955}, "sites": [["Ni", "2e", 0, 0.5, 0.5], ["Ni", "2f", 0, 0.5, 0], ["Ni", "2g", 0, 0, 0.1326], ["Ni", "2g", 0, 0, 0.3777], ["Ni", "4i", 0, 0.5, 0.2573], ["Al", "2h", 0.5, 0.5, 0.1397], ["Al", "2h", 0.5, 0.5, 0.3799], ["C", "1a", 0, 0, 0]], "relaxed_in": "r²SCAN", "starting_structure": "a calculated one from the Materials Project"}, "values": {"plasma_frequency_eV": 2.42, "rms_fermi_velocity_1e5_m_per_s": 1.99, "resistivity_times_mean_free_path_1e-16_ohm_m2": 19.9, "lowest_plasma_frequency_eV": 1.48, "highest_plasma_frequency_eV": 2.77, "resistivity_times_mean_free_path_along_best_axis_1e-16_ohm_m2": 15.1, "resistivity_times_mean_free_path_along_worst_axis_1e-16_ohm_m2": 55.1, "spin_polarisation_of_current_percent": 26}, "ground_state": {"method": "r²SCAN", "program": "dft", "energy_above_hull_meV_per_atom": 46, "magnetic_order": "ferromagnetic", "kind_of_order_is_decided_in_this_method": false}, "notes_on_the_results": {"notes": ["The plasma frequency is 2.77 eV in the ab plane and 1.48 along c, with a root mean square of 2.42.", "The resistivity times λ is 15.1 × 10⁻¹⁶ Ω m² in the ab plane and 55.1 along c, with a harmonic mean of 19.9.", "The mean plasma frequency is 1.92 eV for the majority spin and 1.47 eV for the minority spin, which add in squares. In these sums the two spins have 0.23 and 0.39 states per eV and atom, with root-mean-square velocities of 2.61 and 1.52 × 10⁵ m/s. With one relaxation time, the current's spin polarisation is 26%, in favour of the majority spin.", "The remaining notes are on the crystal's structure and ground state.", "The magnetic order is undecided, since the lowest states are too close to rank with confidence. DFT often gives a metal weak moments that the real one lacks, so this one's may not be real."]}, "run_times": {"this_property": ["r²SCAN single point with band energies, 20 runs (17 atoms, 1,296 k-points, spin-polarised): from 33 s (bands at 301 k-points) to 1.8 min (bands at 243 k-points) on 16 vCPUs, summing to 20 min.", "BoltzTraP2, band interpolation and Boltzmann transport, 5 runs (17 atoms, 25 bands): from 5 s (56 irreducible k-points) to 42 s (1,805 irreducible k-points) on 4 vCPUs (AMD EPYC), summing to 73 s.", "Together these used 5.4 vCPU-hours."]}}